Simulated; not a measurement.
{"formula": "C10H10BrNO3S", "space_group": "P-1", "property": "effective masses", "method": {"name": "r²SCAN+rVV10 without spin–orbit coupling or phonons, as the bare bands' conductivity masses, averaged over each edge's carriers at 300 K", "program": "The DFT code and BoltzTraP2 26.3.1"}, "notes": ["A carrier's mass is the harmonic mean over directions.", "The distance to the next band is the least at one k-point, among the states within 0.1 eV of the edge.", "A density-of-states mass gives the effective density of states at 300 K, and can lie under the conductivity mass where a band isn't parabolic.", "Values are capped at 50 mₑ. A heavier mass is only rough, and the interpolation's noise can make it far too light.", "Coordinates of k are in the reciprocal axes of the conventional cell.", "The remaining notes are on the crystal's structure and ground state.", "In a crystal of molecules, the gap in r²SCAN+rVV10 was typically 35 to 45% narrower than by G₀W₀ in our tests."], "values": {"electron_mass_mₑ": 7.9, "electron_masses_by_direction_mₑ": {"at 2° from b": 3.8, "at 14° from the normal to the bc plane": 9.3, "normal to the ab plane": "over 50"}, "electron_density_of_states_mass_mₑ": 6.4, "effective_density_of_conduction_states_at_300_K_per_cm3": 4e+20, "conduction_bottom_at": "zone-boundary point k = (0.5, 0, 0)", "distance_to_the_next_conduction_band_eV": 0.06, "hole_mass_mₑ": 16, "hole_masses_by_direction_mₑ": {"at 5° from [1−10]": 7.3, "at 12° from the normal to the ab plane": 21, "at 12° from [110]": "over 50"}, "hole_density_of_states_mass_mₑ": 12, "effective_density_of_valence_states_at_300_K_per_cm3": 9.9e+20, "valence_top_at": "zone-boundary point k = (0, 0.5, 0)", "distance_to_the_next_valence_band_eV": 0.07}, "structure": {"cell": {"a": 7.549, "b": 7.875, "c": 10.408, "alpha": 85.9, "beta": 76.13, "gamma": 64.1}, "sites": [["C", "2i", 0.139, 0.0838, 0.2106], ["C", "2i", 0.192, 0.3206, 0.6779], ["C", "2i", 0.2017, 0.1583, 0.6252], ["C", "2i", 0.2268, 0.454, 0.597], ["C", "2i", 0.2522, 0.1276, 0.4894], ["C", "2i", 0.2766, 0.4252, 0.4592], ["C", "2i", 0.2947, 0.2575, 0.4039], ["C", "2i", 0.3051, 0.5759, 0.3788], ["C", "2i", 0.3515, 0.0534, 0.2103], ["C", "2i", 0.3583, 0.5498, 0.2292], ["H", "2i", 0.0457, 0.0989, 0.3109], ["H", "2i", 0.0644, 0.21, 0.1578], ["H", "2i", 0.1457, 0.9635, 0.1602], ["H", "2i", 0.1753, 0.0531, 0.6893], ["H", "2i", 0.2186, 0.5816, 0.6365], ["H", "2i", 0.2205, 0.6013, 0.192], ["H", "2i", 0.2619, -0.001, 0.4515], ["H", "2i", 0.4275, 0.9292, 0.2648], ["H", "2i", 0.4427, 0.0311, 0.1094], ["H", "2i", 0.4472, 0.6253, 0.1826], ["O", "2i", 0.2828, 0.7226, 0.4269], ["O", "2i", 0.3105, 0.7557, 0.7812], ["O", "2i", 0.4886, 0.7177, 0.9599], ["N", "2i", 0.3517, 0.2203, 0.267], ["S", "2i", 0.4972, 0.6893, 0.8234], ["Br", "2i", 0.1334, 0.3539, 0.8652]], "relaxed_in": "r²SCAN+rVV10", "starting_structure": "a measured one from the Crystallography Open Database"}, "ground_state": {"method": "r²SCAN+rVV10", "program": "dft", "energy_above_hull_meV_per_atom": 287, "magnetic_order": "none"}, "notes_on_the_results": {"notes": ["Electrons, whose edge lies at the zone-boundary point k = (0.5, 0, 0): 3.76 mₑ at 2° from b, 9.28 at 14° from the normal to the bc plane and 160 normal to the ab plane, with a harmonic mean of 7.89. Their density-of-states mass, with all bands and valleys, is 6.38 mₑ. At the edge's own wavevector, the next band lies 0.29 eV higher. Among the states within 0.1 eV of the edge, that vertical distance falls to about 0.06 eV.", "The valence band comes within 0.02 eV of its top at the zone-boundary point k = (0.5, 0, 0) too.", "Holes, whose edge lies at the zone-boundary point k = (0, 0.5, 0): 7.30 mₑ at 5° from [1−10], 20.7 at 12° from the normal to the ab plane and 1000 at 12° from [110], with a harmonic mean of 16.1. Their band comes within 0.02 eV of that edge at the zone-boundary point k = (0.5, 0, 0), where the gap counts as direct. Their density-of-states mass, with all bands and valleys, is 11.6 mₑ. At the edge's own wavevector, the next band lies 0.24 eV lower. Among the states within 0.1 eV of the edge, that vertical distance falls to about 0.07 eV.", "The remaining notes are on the crystal's structure and ground state.", "Its volume ends 6% smaller than in the measured structure from which it began. The calculation leaves out thermal and zero-point expansion."], "on_the_method": {"known_error": "We have no test on crystals of molecules or on bands as narrow as its electrons' and holes', whose masses depend strongly on the functional, and whose real carriers often hop as small polarons."}}, "run_times": {"this_property": ["r²SCAN+rVV10 single point with band energies, 5 runs (52 atoms, 18 k-points): from 7 s (bands at 1 k-point) to 53 s (bands at 320 k-points) on 16 vCPUs (AMD EPYC), summing to 2.6 min.", "BoltzTraP2, band interpolation and Boltzmann transport (52 atoms, 4 bands, 316 irreducible k-points): 3 s on 4 vCPUs (AMD EPYC).", "Together these used 42 vCPU-minutes."]}}